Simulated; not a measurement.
{"formula": "Ni2MnAl", "space_group": "Fm-3m", "property": "phonon spectrum", "method": {"name": "harmonic phonons by finite displacements in r²SCAN", "program": "The DFT code for the forces and phonopy 4.13 for the interpolation, with our own scripts for the force constants and sums", "known_error": "In our tests on crystals that r²SCAN makes magnetic metals, the highest optical frequency at Γ, without any longitudinal shift, was typically 4% from the measured one and at worst 19% (12 crystals), but it gave a stable ferromagnet (hcp Co) a large imaginary mode in two programs."}, "notes": ["The force constants are from frozen waves at 6 distinct wavevectors, on a superlattice that is at least 11 Å across.", "The electrons are smeared by 0.15 eV, which weakens any anomaly that comes from the Fermi surface.", "The sums over the modes are given whether or not the crystal survives to each temperature, and leave out anharmonicity, thermal expansion, the electrons' part and the spins' part.", "The k-points can move a metal's low modes far: in our tests a denser mesh raised one by half in one metal, and made a large imaginary one real in another.", "An instability that the Fermi surface causes between the calculated wavevectors could be missed, as could a weak one to a uniform strain.", "The Debye temperature is that of a Debye spectrum with the same mean frequency, and can lie far from the usual one, which rests on the sound waves.", "The dispersion's lines are in the reciprocal axes of the conventional cell, and run from Γ up to the wave that doubles the primitive cell. A point with * is interpolated, which is least sure for the lowest branches, and can make a real mode imaginary.", "The remaining notes are on the crystal's structure and ground state.", "r²SCAN can give a metal moments that are too large, or that the real one lacks, and can choose the wrong order."], "values": {"has_imaginary_modes": false, "highest_frequency_cm-1": 336, "optical_frequencies_at_gamma_cm-1": [194, 194, 194, 265, 265, 265, 322, 322, 322], "frequencies_at_zone_boundary_cm-1": {"L": [127, 127, 151, 151, 183, 189, 254, 262, 262, 316, 321, 321], "X": [129, 129, 196, 196, 206, 208, 215, 234, 234, 312, 336, 336]}, "dispersion_cm-1": {"(ζ, 0, 0)": {"ζ = 0": [0, 0, 0, 194, 194, 194, 265, 265, 265, 322, 322, 322], "ζ = 1/4*": [63, 63, 72, 185, 185, 191, 260, 267, 267, 319, 323, 323], "ζ = 1/2": [118, 118, 138, 166, 166, 191, 246, 263, 263, 314, 327, 327], "ζ = 3/4*": [136, 136, 173, 173, 187, 199, 226, 248, 248, 312, 333, 333], "ζ = 1": [129, 129, 196, 196, 206, 208, 215, 234, 234, 312, 336, 336]}, "(ζ, ζ, 0)": {"ζ = 0": [0, 0, 0, 194, 194, 194, 265, 265, 265, 322, 322, 322], "ζ = 1/4*": [45, 86, 123, 177, 178, 190, 261, 262, 266, 318, 321, 324], "ζ = 1/2": [85, 151, 151, 165, 186, 196, 250, 253, 255, 313, 324, 331], "ζ = 3/4*": [116, 156, 174, 175, 192, 196, 229, 239, 258, 324, 326, 332], "ζ = 1": [129, 129, 196, 196, 206, 208, 215, 234, 234, 312, 336, 336]}, "(ζ, ζ, ζ)": {"ζ = 0": [0, 0, 0, 194, 194, 194, 265, 265, 265, 322, 322, 322], "ζ = 1/8*": [39, 39, 82, 185, 191, 191, 265, 265, 265, 321, 322, 322], "ζ = 1/4*": [75, 75, 150, 173, 180, 180, 259, 264, 264, 319, 321, 321], "ζ = 3/8*": [108, 108, 165, 165, 166, 198, 249, 262, 262, 317, 321, 321], "ζ = 1/2": [127, 127, 151, 151, 183, 189, 254, 262, 262, 316, 321, 321]}}, "density_of_states": {"bin_width_cm-1": 20, "percent_of_modes": [0, 0, 0, 1, 2, 4, 7, 8, 11, 15, 2, 5, 14, 6, 0, 7, 18]}, "mean_frequency_cm-1": 222, "mean_frequency_by_element_cm-1": {"Ni": 186, "Mn": 222, "Al": 295}, "debye_temperature_of_the_mean_frequency_K": 426, "widest_gap_cm-1": 43, "branch_groups": [{"branches": 6, "range_cm-1": [0, 208], "kinetic_energy_percent": {"Ni": 79, "Mn": 15}}, {"branches": 3, "range_cm-1": [215, 269], "kinetic_energy_percent": {"Mn": 64, "Ni": 26}}, {"branches": 3, "range_cm-1": [312, 336], "kinetic_energy_percent": {"Al": 78, "Ni": 15}}], "zero_point_energy_meV_per_atom": 41.3, "vibrational_free_energy_meV_per_atom": {"50 K": 41, "100 K": 39, "200 K": 27, "298 K": 4, "600 K": -106, "1000 K": -310}, "vibrational_entropy_J_per_K_mol_atoms": {"50 K": 1.2, "100 K": 6.3, "200 K": 17.6, "298 K": 26.1, "600 K": 42.6, "1000 K": 55.1}, "isochoric_heat_capacity_J_per_K_mol_atoms": {"50 K": 3.5, "100 K": 11.9, "200 K": 20.0, "298 K": 22.5, "600 K": 24.3, "1000 K": 24.7}, "isochoric_specific_heat_at_298_K_J_per_g_K": 0.452, "mean_on_site_force_constant_N_per_m": {"Ni": 132, "Mn": 172, "Al": 144}, "rms_displacement_along_one_axis_at_298_K_Å": {"Ni": 0.074, "Mn": 0.068, "Al": 0.072}, "rms_displacement_along_one_axis_at_0_K_Å": {"Ni": 0.042, "Mn": 0.04, "Al": 0.048}}, "structure": {"cell": {"a": 5.766}, "sites": [["Ni", "8c", 0.25, 0.25, 0.25], ["Mn", "4a", 0, 0, 0], ["Al", "4b", 0.5, 0.5, 0.5]], "relaxed_in": "r²SCAN", "starting_structure": "a calculated one from the Materials Project"}, "ground_state": {"method": "r²SCAN", "program": "dft", "energy_above_hull_meV_per_atom": 0, "magnetic_order": "ferromagnetic"}, "notes_on_the_results": {"notes": ["The zone's boundary is listed only where a wave doubles the cell. The softest mode there has 66% of its kinetic energy on Ni and 34% on Mn, and moves the atoms mostly across the wavevector.", "The forces are those of its calculated ferromagnetic order at 0 K."]}, "run_times": {"this_property": ["r²SCAN single point (4 atoms, 3,456 k-points, spin-polarised): 12 s on 4 vCPUs (AMD EPYC).", "r²SCAN single point, 11 runs (spin-polarised): from 45 s (4 atoms, 3,456 k-points) to 3.0 min (16 atoms, 864 k-points) on 16 vCPUs (AMD EPYC), summing to 21 min.", "phonopy, phonon spectrum and thermal properties from given force constants (4 atoms): 2 s on 4 vCPUs (AMD EPYC).", "phonopy, phonon density of states from given force constants (4 atoms): 2 s on 4 vCPUs (AMD EPYC).", "phonopy, phonon dispersion from given force constants (4 atoms): 2 s on 4 vCPUs (AMD EPYC).", "Together these used 5.7 vCPU-hours."]}}